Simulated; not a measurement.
{"formula": "KS2O3", "space_group": "Cc", "property": "point defect", "of": {"defect": "Cl on O's site", "site": ["O", "4a", 0.1162, 0.058, 0.4388]}, "method": {"name": "HSE06 supercell at one k-point, with the atoms held where r²SCAN left them after a search in PBEsol, and corrected for its size", "program": "VASP 6.6.1, with our DFT code for the band gap and the permittivities, and pydefect 0.10.1 for the correction", "known_error": "Twenty donors' levels were 0.13 eV from measured ones on average, but the eight deeper than 0.1 eV were 0.3 off and the worst 1.2; it binds localised holes less deeply than our study in r²SCAN, by up to 2 eV in the widest gaps."}, "notes": ["Only the nearest neighbours are listed, so longer bonds may be left out.", "The remaining notes are on the crystal's structure and ground state.", "The gap in r²SCAN is typically 20 to 30% too narrow, by our tests."], "caution": "Some of these results are doubtful; see the notes after them.", "structure": {"cell": {"a": 22.225, "b": 8.005, "c": 10.137, "beta": 102.48}, "sites": [["K", "4a", 0, 0.0725, 0], ["K", "4a", 0.1551, 0.4118, 0.0613], ["K", "4a", 0.2053, 0.1151, 0.6763], ["K", "4a", 0.2918, 0.3453, 0.3906], ["S", "4a", 0.0099, 0.4468, 0.1759], ["S", "4a", 0.0319, 0.3104, 0.3458], ["S", "4a", 0.0551, 0.3165, 0.7326], ["S", "4a", 0.1188, 0.1941, 0.3451], ["S", "4a", 0.2727, 0.1699, 0.0069], ["S", "4a", 0.3639, 0.3707, 0.7187], ["S", "4a", 0.3688, 0.2108, 0.023], ["S", "4a", 0.3783, 0.1429, 0.8372], ["O", "4a", 0.0136, 0.1993, 0.6497], ["O", "4a", 0.0585, 0.3012, 0.877], ["O", "4a", 0.1153, 0.3315, 0.6979], ["O", "4a", 0.1162, 0.058, 0.4388], ["O", "4a", 0.1179, 0.1438, 0.2062], ["O", "4a", 0.1674, 0.3167, 0.3959], ["O", "4a", 0.2405, 0.299, 0.9168], ["O", "4a", 0.2595, 0.0012, 0.9537], ["O", "4a", 0.2656, 0.1891, 0.1463], ["O", "4a", 0.2972, 0.3908, 0.6711], ["O", "4a", 0.3917, 0.5041, 0.8089], ["O", "4a", 0.395, 0.3293, 0.6102]], "relaxed_in": "r²SCAN", "starting_structure": "a measured one from the Crystallography Open Database"}, "values": {"host_band_gap_eV": 5.11, "stable_charges": [1, 0, -1], "transition_levels": [{"charges": "+1/0", "above_valence_band_eV": 2.22, "below_conduction_band_eV": 2.9}, {"charges": "0/-1", "above_valence_band_eV": 2.29, "below_conduction_band_eV": 2.82}]}, "ground_state": {"method": "r²SCAN", "program": "our DFT code", "energy_above_hull_meV_per_atom": 39, "magnetic_order": "none"}, "notes_on_the_results": {"notes": ["Charges from +1 to −1 were calculated, in a supercell of 96 atoms whose images lie 11.8 Å apart. There, at one mean-value k-point, away from Γ, VASP relaxed 13 defect structures with PBEsol, and then, with r²SCAN, the best at each charge that the defect held. A relaxation stops, often at its first step in the second functional, once it is predicted to gain under 4 meV more in the first or 8 meV in the second, and that gain is counted. One that runs out of steps may have up to 50 meV left. The size correction (after Kumagai and Oba) uses a static permittivity taken as 5.4 to 6.0 by axis. In our DFT code's perturbation theory with r²SCAN a polar vibration is too near zero in frequency to fix the permittivity, and that vibration is taken as real and very soft. Of three sites it is on the one that is lowest at a charge of +1, by 0.09 and 0.19 eV in PBEsol. Its other charges were started only there, and on another site its levels may differ. Of the twelve sites that O has, only three were calculated.", "VASP then ran HSE06 on three of the defect's structures and on the perfect cell, with the atoms held. Those are the states that were stable in r²SCAN or might become so, and the hybrid hasn't tested any other charge. The valence-band top is the perfect cell's highest level, moved by r²SCAN's step from its k-point to the true top, and the gap of 5.1 eV is HSE06's by our DFT code.", "As the Fermi level rises through the gap, the defect's charge goes from +1 to 0, then −1. (+1/0) lies 2.22 eV above the valence-band top and 2.90 eV below the conduction-band bottom. (0/−1) lies 2.29 eV above the valence-band top and 2.82 eV below the conduction-band bottom.", "Counting from the valence-band top, the study from r²SCAN's energies, in the same gap, has (+1/0) unsettled at 1.50 eV; (0/−1) at 2.81 eV. That study's energy at a charge of 0 isn't plain r²SCAN's, whose self-interaction tends to spread a carrier. The trapped hole's energy is taken from its orbital, as calculated in the same structure without that carrier.", "At a charge of +1, it has 1 S at 2.02 Å, where O had 1 S at 1.45 Å, and lies 0.3 Å off the site. At a charge of 0, with one unpaired electron and 74% of the atoms' spin on one Cl and two S, it has 1 S at 2.48 Å and 1 O at 2.98 Å, where O had 1 S at 1.45 Å and 1 O at 3.15 Å, and lies 0.9 Å off the site. At a charge of −1, it has 2 S at 2.87 to 3.35 Å, 4 K at 2.97 to 3.13 Å and 6 O at 2.97 to 3.48 Å, where O had 1 S at 1.45 Å, 4 O at 2.46 to 3.19 Å and 2 K at 2.80 to 2.97 Å, and lies 0.9 Å off the site, and one O atom has moved 1.2 Å away from the defect's site.", "At a charge of −1, HSE06 leaves a force of 0.7 eV/Å, net of any in the perfect cell, on an atom, so that state might gain up to some tenths of an eV by relaxing. With self-interaction taken out, the study in r²SCAN traps a hole 2.81 eV from the valence-band top, at a charge of 0. Methods can differ by half an eV or more on such a carrier, even on one structure.", "The charge 0 is stable by only 0.03 eV, which is within this method's error, so it may not be stable at all. In the study in r²SCAN, the last electron at a charge of −1 is bound hardly more deeply, if at all, than one that traps itself in the perfect crystal, which gains 2.16 eV with its self-interaction avoided. So it may belong or pass to the host, and that charge may not be stable. HSE06 often makes so wide a gap too narrow, by a few tenths of an eV or, in the widest, by over 2 eV, so levels may lie further from one edge or both than is given, and one just inside the true gap may be missed."]}, "run_times": {"this_property": ["Our DFT code, r²SCAN single point (48 atoms, 15 k-points): 39 s on 4 vCPUs (Intel Xeon 6975P-C).", "Our DFT code, HSE06 single point with band energies (48 atoms, 9 k-points, bands at 2 k-points): 4.8 min on 32 vCPUs (Intel Xeon).", "Our DFT code, r²SCAN single point with band energies (48 atoms, 30 k-points, bands at 4 k-points): 99 s on 4 vCPUs (Intel Xeon Platinum 8259CL).", "Our DFT code, r²SCAN DFPT Γ-point phonons, permittivity and Born charges with their ground state (48 atoms, 15 k-points, further k-points of its own for the field's response): 10 s on one H100 GPU.", "pydefect, finite-size charge corrections, 31 runs: 2 to 5 s each on 4 vCPUs (AMD EPYC), summing to 97 s.", "Its runs, timed or not, include those on the perfect crystal, and the semilocal search for the defect's structures."]}}